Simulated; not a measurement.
{"formula": "Ba3Bi2TeO9", "space_group": "P-3c1", "property": "formation and cohesive energy", "units": {"formation energy": "eV per atom", "cohesive energy": "eV per atom"}, "notes": ["The measured volume is a single paper's, mostly at room temperature, and other papers' can differ from it by 1 or 2%.", "These energies are for 0 K, without zero-point motion, and without spin–orbit coupling unless their method names it.", "The starting structure is a measured one from the Crystallography Open Database, with 30 atoms in the primitive cell.", "A method without structure_from relaxed the crystal itself. Its time sums all of its runs on this crystal, with any search of magnetic orders. A method with structure_from starts from that ground state, whose runs its time leaves out, and so does one with relaxed_again_from, which then relaxes the crystal by its own method. Runs on elements and free atoms, which many crystals share, are mostly left out too. Machines differ, so like runs' times can differ severalfold. K-points are counted before symmetry."], "calculated": {"the local density approximation": [{"method": "LDA", "program": "our DFT code", "notes": ["Its PAW files were made for PBE, and in tests two programs' LDA formation energies typically differed by 0.01 eV per atom, and by 0.02 in oxides."], "values": {"formation energy": -2.233}, "volume_above_measured_percent": -3.9, "vCPU_hours": 0.22, "longest_run": "Our DFT code, LDA single point (30 atoms, 36 k-points, spin-polarised): 24 s on 4 vCPUs (Intel Xeon)"}], "GGAs": [{"method": "BLYP", "program": "our DFT code", "values": {"formation energy": -1.92}, "volume_above_measured_percent": 7.7, "vCPU_hours": 0.52, "longest_run": "Our DFT code, BLYP single point with band energies (30 atoms, 36 k-points, bands at 50 k-points): 46 s on 16 vCPUs (Intel Xeon)"}, {"method": "PBE", "program": "VASP 6.6.1", "values": {"formation energy": -1.907}, "volume_above_measured_percent": 3.5}, {"method": "PBE", "program": "our DFT code", "values": {"formation energy": -1.901}, "volume_above_measured_percent": 3.5, "vCPU_hours": 0.26, "longest_run": "Our DFT code, PBE single point (30 atoms, 36 k-points, spin-polarised): 26 s on 4 vCPUs (Intel Xeon)"}, {"method": "PBEsol", "program": "our DFT code", "values": {"formation energy": -1.996}, "volume_above_measured_percent": -0.9, "vCPU_hours": 0.26, "longest_run": "Our DFT code, PBEsol single point (30 atoms, 36 k-points, spin-polarised): 26 s on 4 vCPUs (Intel Xeon)"}, {"method": "PBEsol", "program": "VASP 6.6.1", "values": {"formation energy": -2.003}, "volume_above_measured_percent": -0.8}, {"method": "revPBE", "program": "our DFT code", "values": {"formation energy": -1.752}, "volume_above_measured_percent": 6.1, "vCPU_hours": 0.3, "longest_run": "Our DFT code, revPBE single point (30 atoms, 36 k-points, spin-polarised): 26 s on 4 vCPUs (Intel Xeon)"}, {"method": "RPBE", "program": "our DFT code", "values": {"formation energy": -1.738}, "volume_above_measured_percent": 7.1, "vCPU_hours": 0.28, "longest_run": "Our DFT code, RPBE single point (30 atoms, 72 k-points): 27 s on 4 vCPUs (Intel Xeon)"}], "GGAs with dispersion forces": [{"method": "BEEF-vdW", "program": "VASP 6.6.1", "values": {"formation energy": -1.966}, "volume_above_measured_percent": 4.7}, {"method": "optB86b-vdW", "program": "VASP 6.6.1", "values": {"formation energy": -2.101}, "volume_above_measured_percent": 0.8}, {"method": "optB88-vdW", "program": "VASP 6.6.1", "values": {"formation energy": -2.152}, "volume_above_measured_percent": 1.9}, {"method": "PBE+D3", "program": "our DFT code", "values": {"formation energy": -2.005}, "volume_above_measured_percent": 1.0, "vCPU_hours": 0.26, "longest_run": "Our DFT code, PBE+D3 single point (30 atoms, 72 k-points): 27 s on 4 vCPUs (Intel Xeon)"}, {"method": "rev-vdW-DF2", "program": "VASP 6.6.1", "values": {"formation energy": -2.081}, "volume_above_measured_percent": 1.2}, {"method": "revPBE+D3", "program": "our DFT code", "values": {"formation energy": -1.944}, "volume_above_measured_percent": 1.4, "vCPU_hours": 0.32, "longest_run": "Our DFT code, revPBE+D3 single point (30 atoms, 36 k-points, spin-polarised): 27 s on 4 vCPUs (Intel Xeon)"}, {"method": "rVV10", "program": "VASP 6.6.1", "values": {"formation energy": -2.104}, "volume_above_measured_percent": 3.8}, {"method": "vdW-DF-cx", "program": "VASP 6.6.1", "values": {"formation energy": -2.057}, "volume_above_measured_percent": -0.3}, {"method": "vdW-DF2", "program": "VASP 6.6.1", "values": {"formation energy": -2.136}, "volume_above_measured_percent": 8.9}, {"method": "vdW-DF3-opt2", "program": "VASP 6.6.1", "values": {"formation energy": -2.115}, "volume_above_measured_percent": 0.6}], "meta-GGAs": [{"method": "LAK", "program": "VASP 6.6.1", "values": {"formation energy": -2.111}, "volume_above_measured_percent": 3.8}, {"method": "MS2", "program": "VASP 6.6.1", "values": {"formation energy": -2.018}, "volume_above_measured_percent": 0.0}, {"method": "revTPSS", "program": "VASP 6.6.1", "notes": ["In our tests this functional took one or more elements, which it isn't run on, to energies that seem too low by over 0.1 eV per atom. A compound could do the same."], "values": {"formation energy": -1.987}, "volume_above_measured_percent": 0.7}, {"method": "r²SCAN", "program": "our DFT code", "values": {"formation energy": -2.099, "cohesive energy": 4.67}, "volume_above_measured_percent": 0.6, "vCPU_hours": 0.35, "longest_run": "Our DFT code, r²SCAN single point (30 atoms, 72 k-points): 27 s on 4 vCPUs (AMD EPYC)"}, {"method": "r²SCAN", "program": "VASP 6.6.1", "values": {"formation energy": -2.11, "cohesive energy": 4.65}, "volume_above_measured_percent": 0.5}, {"method": "r²SCAN+D3", "program": "our DFT code", "values": {"formation energy": -2.154}, "volume_above_measured_percent": -0.5, "vCPU_hours": 0.29, "longest_run": "Our DFT code, r²SCAN+D3 single point (30 atoms, 72 k-points): 21 s on 4 vCPUs (Intel Xeon)"}, {"method": "r²SCAN+D4", "program": "our DFT code", "values": {"formation energy": -2.149}, "volume_above_measured_percent": -0.2, "vCPU_hours": 0.29, "longest_run": "Our DFT code, r²SCAN+D4 single point (30 atoms, 72 k-points): 19 s on 4 vCPUs (Intel Xeon)"}, {"method": "r²SCAN+rVV10", "program": "our DFT code", "values": {"formation energy": -2.175, "cohesive energy": 4.84}, "volume_above_measured_percent": -0.7, "vCPU_hours": 0.41, "longest_run": "Our DFT code, r²SCAN+rVV10 single point with band energies (30 atoms, 36 k-points, bands at 34 k-points): 18 s on 16 vCPUs (AMD EPYC)"}, {"method": "SCAN", "program": "VASP 6.6.1", "values": {"formation energy": -2.07}, "volume_above_measured_percent": 0.2}, {"method": "r²SCAN+rVV10, corrected for spin–orbit coupling", "program": "our DFT code", "structure_from": "r²SCAN+rVV10", "spin_orbit_shift_from": {"formation energy": "r²SCAN+rVV10+SOC in our DFT code"}, "values": {"formation energy": -2.109}, "vCPU_hours": 0.2, "longest_run": "Our DFT code, r²SCAN+rVV10+SOC single point with band energies (30 atoms, 36 k-points, bands at 10 k-points): 23 s on 16 vCPUs (AMD EPYC)"}, {"method": "r²SCAN, corrected for spin–orbit coupling", "program": "our DFT code", "structure_from": "r²SCAN", "spin_orbit_shift_from": {"formation energy": "r²SCAN+SOC in our DFT code"}, "values": {"formation energy": -2.032}, "vCPU_hours": 0.29, "longest_run": "Our DFT code, r²SCAN+SOC single point with band energies (30 atoms, 36 k-points, with a search for the band edges over many further k-points): 38 s on 16 vCPUs (AMD EPYC)"}], "hybrid functionals": [{"method": "B3LYP", "program": "our DFT code", "values": {"formation energy": -1.983}, "volume_above_measured_percent": 3.9, "vCPU_hours": 1.0, "longest_run": "Our DFT code, B3LYP single point with band energies (30 atoms, 36 k-points, bands at 3 k-points): 96 s on 16 vCPUs (Intel Xeon)"}, {"method": "HSE06", "program": "our DFT code", "values": {"formation energy": -1.911}, "volume_above_measured_percent": 0.2, "vCPU_hours": 0.98, "longest_run": "Our DFT code, HSE06 single point with band energies (30 atoms, 36 k-points, bands at 1 k-point): 66 s on 16 vCPUs (Intel Xeon)"}, {"method": "HSE06", "program": "VASP 6.6.1", "values": {"formation energy": -1.918}, "volume_above_measured_percent": 0.1}, {"method": "HSE06+D3", "program": "our DFT code", "values": {"formation energy": -2.046}, "volume_above_measured_percent": -3.0, "vCPU_hours": 1.1, "longest_run": "Our DFT code, HSE06 single point with band energies (30 atoms, 36 k-points, bands at 1 k-point): 68 s on 16 vCPUs (Intel Xeon)"}, {"method": "HSEsol", "program": "our DFT code", "values": {"formation energy": -2.001}, "volume_above_measured_percent": -2.7, "vCPU_hours": 2.8, "longest_run": "Our DFT code, HSEsol relaxation (30 atoms, 9 k-points, 8 steps): 5.8 min on 16 vCPUs (Intel Xeon)"}, {"method": "PBE0", "program": "our DFT code", "values": {"formation energy": -1.935}, "volume_above_measured_percent": 0.2, "vCPU_hours": 0.93, "longest_run": "Our DFT code, PBE0 relaxation (30 atoms, 9 k-points, 6 steps): 74 s on 16 vCPUs (AMD EPYC)"}, {"method": "r²SCAN0", "program": "our DFT code", "values": {"formation energy": -2.059}, "volume_above_measured_percent": -1.1, "vCPU_hours": 1.1, "longest_run": "Our DFT code, r²SCAN0 single point with band energies (30 atoms, 36 k-points, bands at 1 k-point): 89 s on 16 vCPUs (Intel Xeon)"}, {"method": "r²SCANh", "program": "our DFT code", "values": {"formation energy": -2.083}, "volume_above_measured_percent": -0.1, "vCPU_hours": 1.4, "longest_run": "Our DFT code, r²SCANh relaxation (30 atoms, 9 k-points, 6 steps): 2.7 min on 16 vCPUs (Intel Xeon)"}, {"method": "HSE06, corrected for spin–orbit coupling", "program": "our DFT code", "structure_from": "HSE06", "spin_orbit_shift_from": {"formation energy": "r²SCAN+SOC in our DFT code"}, "values": {"formation energy": -1.844}, "vCPU_hours": 1.6, "longest_run": "Our DFT code, HSE06+SOC single point with band energies (30 atoms, 9 k-points, bands at 2 k-points): 2.5 min on 32 vCPUs (Intel Xeon)"}]}, "without_a_value": [{"methods": ["AM05 in VASP"], "why": "It ran, and gave no value of this that we count. Its report says: Elemental O couldn't be calculated in AM05, so there is no formation energy."}, {"methods": ["r²SCAN in ABINIT"]}, {"methods": ["r²SCAN-L in VASP"], "why": "Our set-up doesn't run it."}, {"methods": ["OFR2 in VASP"], "why": "Our set-up doesn't run it."}]}